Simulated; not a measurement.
{"material": "amorphous Be₀.₆Si₀.₄O₁.₄ on GaN", "family": "amorphous insulators on GaN and silicon carbide", "design": {"channel": "GaN", "host": "Be", "guest": "Si", "share": 0.4, "nitrogen": 0}, "what": "one cell of amorphous Be₀.₆Si₀.₄O₁.₄", "formula": "Be33O77Si22", "method": "Quenched from the melt with the learned potential PET-MAD, which also gave the vibrations, and relaxed with its cell in r²SCAN (our DFT code). The gap with vibrations is from one snapshot, so its difference from the gap at rest is noisy. A gap is at Γ. It passes over one filled level for every 20 anions, and up to as many empty ones that are spread over fewer than ten atoms. The optical permittivity is from r²SCAN in VASP.", "check_against_measurements": {"summary": "Barriers for holes were compared with 18 photoemission values from three groups, mostly of simple oxides on GaN. A change of insulator within one group's values was 0.63 eV off, against 1.03 eV for predicting no change, but among the metal oxides alone it was hardly better than predicting no change. Barriers for electrons failed the same check (1.6 eV off, no better than no change), and oxynitrides, the interface's own dipole and the other properties are unchecked.", "properties": {"barrier for holes": {"bar": "missed, with an error in a change of 0.63 eV, where 0.5 was allowed and predicting no change gives 1.03", "least_change_taken_as_resolved": "0.65 eV"}}, "failed": {"barrier for electrons": "an error in a change of 1.63 eV, against a bar of 0.50 and 1.60 for predicting no change"}}, "known_limit": "Against 12 measured cases on GaN and SiC, ten of this method's conduction edges were within about 0.8 eV, as often high as low. MgO's was about 3 eV too low, and that of an oxide of Al and Ti 1.5 eV too high. So a change in the barrier for electrons between insulators was no better than predicting none.", "caveats": ["By our own rule, a cell is partly crystallised if its cations' strongest Bragg peak is over half a perfect crystal's. Glassy ones have 0.15 to 0.4 of it, and some lie between.", "The hybrid's gaps of these glasses can miss those of real films by about 2 eV either way. Silica's is 9.9 eV against a measured 8.9 (Afanas'ev and Stesmans, 2000), and MgO's barriers on GaN are 2.3 eV for holes and 0.1 for electrons, against a measured 1.2 and 2.8 (Supardan and colleagues, 2019)."], "quench_ps": 14.7, "partly_crystallised": false, "density_g_cm3": 2.333, "optical_permittivity_zz": 2.378, "gap_ev": {"r2scan": 5.492, "hse06": 6.646, "dielectric_dependent_pbe0": 9.146, "dielectric_dependent_pbe0_with_vibrations": 8.714}, "cations": {"Be": {"anions_around": 3.515, "median_bond_angstrom": 1.602}, "Si": {"anions_around": 4.045, "median_bond_angstrom": 1.63}}, "largest_force_left_ev_angstrom": 0.029, "structure_from_learned_potential": {"lattice_angstrom": [[11.526, 0.0, 0.0], [0.0, 11.526, 0.0], [0.0, 0.0, 11.526]], "sites_fractional": [["Si", 0.7469, 0.979, 0.9317], ["Be", 0.9107, 0.3058, 0.6995], ["O", 0.2775, 0.2159, 0.9604], ["O", 0.4175, 0.7737, 0.3275], ["O", 0.5497, 0.6788, 0.5057], ["O", 0.2993, 0.2134, 0.3961], ["Si", 0.2109, 0.9915, 0.671], ["Si", 0.5845, 0.1642, 0.9986], ["Be", 0.3431, 0.3615, 0.1901], ["O", 0.3886, 0.5008, 0.8563], ["O", 0.7377, 0.6441, 0.6402], ["Be", 0.2455, 0.1939, 0.518], ["O", 0.4927, 0.3393, 0.3809], ["Si", 0.7142, 0.5679, 0.7569], ["O", 0.4689, 0.8952, 0.8968], ["O", 0.3023, 0.681, 0.7391], ["Be", 0.2365, 0.1821, 0.2746], ["O", 0.9387, 0.2067, 0.2566], ["Be", 0.9353, 0.5173, 0.3581], ["O", 0.1051, 0.8826, 0.9757], ["O", 0.8576, 0.9882, 0.5963], ["O", 0.0853, 0.1068, 0.9056], ["O", 0.1355, 0.6617, 0.5511], ["Be", 0.2258, 0.6471, 0.0149], ["O", 0.2568, 0.4309, 0.2629], ["O", 0.0426, 0.536, 0.2717], ["O", 0.0351, 0.0282, 0.1293], ["Si", 0.9756, 0.9093, 0.5836], ["Be", 0.1659, 0.9803, 0.1912], ["O", 0.8049, 0.6132, 0.8563], ["O", 0.7206, 0.4275, 0.7662], ["Si", 0.8547, 0.6468, 0.9805], ["Be", 0.5563, 0.1521, 0.7753], ["O", 0.8193, 0.5477, 0.2724], ["O", 0.6406, 0.2105, 0.6871], ["Be", 0.5046, 0.5576, 0.8712], ["Si", 0.5556, 0.4111, 0.0743], ["Be", 0.0368, 0.5677, 0.1356], ["Be", 0.7951, 0.8148, 0.0909], ["Si", 0.8683, 0.2686, 0.3584], ["O", 0.4603, 0.1645, 0.5422], ["O", 0.5157, 0.681, 0.9685], ["Be", 0.2772, 0.7904, 0.2954], ["Be", 0.2206, 0.7203, 0.4632], ["O", 0.9467, 0.5694, 0.0428], ["Si", 0.2758, 0.5635, 0.8124], ["Be", 0.5603, 0.4217, 0.4592], ["Be", 0.5832, 0.687, 0.6388], ["O", 0.5416, 0.0745, 0.1043], ["Si", 0.199, 0.188, 0.8543], ["O", 0.3087, 0.7646, 0.0126], ["Si", 0.4455, 0.7981, 0.9972], ["O", 0.8914, 1.0, 0.9143], ["O", 0.2417, 0.1002, 0.7532], ["Be", 0.1204, 0.0127, 0.0109], ["O", 0.3506, 0.2095, 0.1841], ["O", 0.842, 0.1658, 0.4502], ["O", 0.6336, 0.4751, 0.174], ["O", 0.6435, 0.5106, 0.3978], ["O", 0.6097, 0.2819, 0.0679], ["O", 0.7165, 0.9202, 0.0586], ["Si", 0.164, 0.9749, 0.4249], ["O", 0.1811, 0.5895, 0.9084], ["Be", 0.7564, 0.6609, 0.2123], ["Si", 0.794, 0.0382, 0.4803], ["Si", 0.6847, 0.3425, 0.6568], ["Be", 0.5952, 0.9468, 0.1354], ["Be", 0.8234, 0.6875, 0.5429], ["O", 0.2044, 0.8495, 0.1946], ["O", 0.8221, 0.788, 0.2194], ["Si", 0.4409, 0.2162, 0.4158], ["Be", 0.5221, 0.7887, 0.2496], ["O", 0.0066, 0.394, 0.6513], ["O", 0.7365, 0.6639, 0.0668], ["O", 0.2158, 0.4963, 0.6942], ["O", 0.075, 0.943, 0.6799], ["O", 0.1696, 0.5992, 0.1262], ["O", 0.0304, 0.9493, 0.4592], ["Be", 0.3666, 0.7784, 0.6634], ["O", 0.7481, 0.3227, 0.3065], ["O", 0.2304, 0.657, 0.3383], ["O", 0.9081, 0.2139, 0.7956], ["Si", 0.5472, 0.9065, 0.7781], ["Be", 0.6187, 0.6152, 0.0169], ["Be", 0.0091, 0.6613, 0.5484], ["Si", 0.7108, 0.4567, 0.2876], ["O", 0.3062, 0.8967, 0.6721], ["O", 0.8869, 0.7873, 0.9871], ["O", 0.937, 0.2054, 0.0322], ["O", 0.5377, 0.0316, 0.7137], ["Si", 0.0148, 0.1673, 0.1476], ["O", 0.2106, 0.0572, 0.5367], ["O", 0.183, 0.0516, 0.3094], ["Be", 0.2458, 0.6315, 0.6212], ["O", 0.227, 0.853, 0.4178], ["Be", 0.2186, 0.8611, 0.0606], ["O", 0.9179, 0.5718, 0.5], ["O", 0.5876, 0.4036, 0.5835], ["Si", 0.946, 0.1432, 0.9062], ["O", 0.5788, 0.6039, 0.7636], ["O", 0.5158, 0.8031, 0.6888], ["O", 0.1454, 0.2188, 0.1643], ["O", 0.6845, 0.9063, 0.8296], ["Si", 0.7406, 0.8334, 0.3287], ["O", 0.5043, 0.1805, 0.8895], ["Be", 0.9178, 0.4287, 0.5425], ["O", 0.7539, 0.742, 0.4383], ["Si", 0.1454, 0.3726, 0.6774], ["Be", 0.2621, 0.1637, 0.0798], ["O", 0.2405, 0.0224, 0.0753], ["O", 0.6503, 0.0468, 0.4917], ["Be", 0.5701, 0.1083, 0.5953], ["O", 0.7061, 0.1115, 0.946], ["O", 0.8123, 0.9487, 0.3749], ["O", 0.5942, 0.493, 0.9651], ["O", 0.4237, 0.4175, 0.1059], ["O", 0.3371, 0.7028, 0.5388], ["O", 0.1463, 0.3057, 0.801], ["O", 0.6362, 0.7091, 0.2761], ["O", 0.9351, 0.3808, 0.4119], ["O", 0.2012, 0.2955, 0.5801], ["Be", 0.9786, 0.88, 0.9573], ["Be", 0.436, 0.7177, 0.451], ["O", 0.9368, 0.7727, 0.5835], ["Be", 0.5876, 0.0244, 0.3702], ["Be", 0.4614, 0.1353, 0.1975], ["O", 0.621, 0.9206, 0.2854], ["O", 0.5026, 0.8447, 0.1198], ["Be", 0.641, 0.6519, 0.4128], ["O", 0.8174, 0.3369, 0.6026], ["Si", 0.1882, 0.5497, 0.2609], ["O", 0.4995, 0.1149, 0.3252]]}, "structure_after_r2scan": {"lattice_angstrom": [[11.655, -0.127, -0.27], [-0.127, 11.312, 0.131], [-0.27, 0.131, 11.604]], "sites_fractional": [["Si", 0.7403, 0.9871, 0.9407], ["Be", 0.9085, 0.3087, 0.6936], ["O", 0.2732, 0.2285, 0.9599], ["O", 0.4206, 0.7767, 0.3346], ["O", 0.5519, 0.6742, 0.5131], ["O", 0.3016, 0.219, 0.3946], ["Si", 0.2123, 0.9942, 0.6721], ["Si", 0.5746, 0.1673, 0.9975], ["Be", 0.3441, 0.3699, 0.1845], ["O", 0.4099, 0.4812, 0.8212], ["O", 0.7784, 0.6153, 0.6401], ["Be", 0.2452, 0.1981, 0.5114], ["O", 0.4986, 0.3396, 0.3787], ["Si", 0.7302, 0.5639, 0.755], ["O", 0.4595, 0.8991, 0.8982], ["O", 0.3009, 0.676, 0.7449], ["Be", 0.2365, 0.1891, 0.2725], ["O", 0.9359, 0.2032, 0.2518], ["Be", 0.9375, 0.518, 0.3522], ["O", 0.1018, 0.88, 0.9829], ["O", 0.8639, 0.9854, 0.5941], ["O", 0.0831, 0.1066, 0.9041], ["O", 0.1403, 0.6609, 0.5465], ["Be", 0.2386, 0.6245, 0.0157], ["O", 0.2624, 0.4344, 0.2597], ["O", 0.0459, 0.5341, 0.2697], ["O", 0.0335, 0.0287, 0.1248], ["Si", 0.9804, 0.9098, 0.5792], ["Be", 0.1793, 0.9819, 0.1904], ["O", 0.8021, 0.6204, 0.865], ["O", 0.7241, 0.4204, 0.774], ["Si", 0.8481, 0.6531, 0.9907], ["Be", 0.5519, 0.1548, 0.7719], ["O", 0.8171, 0.5478, 0.27], ["O", 0.6428, 0.2074, 0.6881], ["Be", 0.521, 0.5405, 0.8518], ["Si", 0.5479, 0.4179, 0.0741], ["Be", 0.036, 0.568, 0.1361], ["Be", 0.7905, 0.821, 0.1004], ["Si", 0.8677, 0.2653, 0.3502], ["O", 0.4651, 0.1612, 0.539], ["O", 0.5112, 0.6845, 0.9613], ["Be", 0.283, 0.7923, 0.2994], ["Be", 0.2259, 0.7187, 0.4633], ["O", 0.9413, 0.5714, 0.048], ["Si", 0.2915, 0.5454, 0.807], ["Be", 0.5654, 0.4204, 0.4615], ["Be", 0.5594, 0.6861, 0.6463], ["O", 0.5316, 0.0748, 0.1025], ["Si", 0.1969, 0.1883, 0.8538], ["O", 0.3049, 0.7543, 0.0125], ["Si", 0.4396, 0.7959, 0.9972], ["O", 0.8831, 0.0081, 0.9223], ["O", 0.2434, 0.1, 0.7592], ["Be", 0.1233, 0.0147, 0.0147], ["O", 0.3503, 0.2203, 0.1838], ["O", 0.8431, 0.1661, 0.4483], ["O", 0.6234, 0.4792, 0.1792], ["O", 0.6536, 0.5063, 0.4029], ["O", 0.593, 0.2846, 0.0714], ["O", 0.7108, 0.9252, 0.0662], ["Si", 0.1667, 0.9754, 0.4248], ["O", 0.2159, 0.5477, 0.9162], ["Be", 0.75, 0.6618, 0.2156], ["Si", 0.7925, 0.0372, 0.4811], ["Si", 0.6853, 0.3435, 0.6588], ["Be", 0.5893, 0.9482, 0.1371], ["Be", 0.8348, 0.6803, 0.5402], ["O", 0.2136, 0.8493, 0.1939], ["O", 0.8166, 0.7897, 0.228], ["Si", 0.4424, 0.215, 0.413], ["Be", 0.5198, 0.7895, 0.2541], ["O", 0.0047, 0.3944, 0.6411], ["O", 0.731, 0.6673, 0.0702], ["O", 0.218, 0.4915, 0.6877], ["O", 0.0779, 0.9469, 0.6781], ["O", 0.1669, 0.6022, 0.1239], ["O", 0.0345, 0.9497, 0.4562], ["Be", 0.3615, 0.7781, 0.6692], ["O", 0.7461, 0.3181, 0.2978], ["O", 0.235, 0.6564, 0.3397], ["O", 0.9061, 0.2172, 0.7919], ["Si", 0.5395, 0.9071, 0.7853], ["Be", 0.6151, 0.6223, 0.01], ["Be", 0.0156, 0.6621, 0.5391], ["Si", 0.7088, 0.4551, 0.2888], ["O", 0.3031, 0.8963, 0.6761], ["O", 0.882, 0.7955, 0.0038], ["O", 0.9433, 0.2151, 0.0272], ["O", 0.5324, 0.0311, 0.714], ["Si", 0.0144, 0.1695, 0.1467], ["O", 0.2148, 0.0594, 0.5365], ["O", 0.1856, 0.0527, 0.3083], ["Be", 0.245, 0.6268, 0.6236], ["O", 0.2307, 0.8539, 0.4179], ["Be", 0.2066, 0.8337, 0.0632], ["O", 0.9258, 0.5732, 0.4854], ["O", 0.5843, 0.4062, 0.5883], ["Si", 0.9468, 0.1488, 0.9052], ["O", 0.5964, 0.6052, 0.7558], ["O", 0.506, 0.8005, 0.6975], ["O", 0.1425, 0.2276, 0.1678], ["O", 0.6756, 0.9095, 0.8405], ["Si", 0.7356, 0.8316, 0.3327], ["O", 0.5001, 0.1847, 0.882], ["Be", 0.9145, 0.4314, 0.534], ["O", 0.7518, 0.7414, 0.4465], ["Si", 0.1412, 0.3693, 0.6661], ["Be", 0.2588, 0.1769, 0.0799], ["O", 0.2394, 0.0388, 0.0812], ["O", 0.6511, 0.0445, 0.4935], ["Be", 0.5738, 0.1065, 0.5963], ["O", 0.6976, 0.1197, 0.9539], ["O", 0.8086, 0.9501, 0.3767], ["O", 0.5963, 0.4948, 0.9644], ["O", 0.417, 0.4322, 0.0969], ["O", 0.3419, 0.7013, 0.5449], ["O", 0.1419, 0.3015, 0.7893], ["O", 0.6333, 0.7088, 0.2822], ["O", 0.9331, 0.3794, 0.4065], ["O", 0.1914, 0.295, 0.5686], ["Be", 0.9738, 0.8897, 0.9762], ["Be", 0.4379, 0.717, 0.4573], ["O", 0.9464, 0.7701, 0.5788], ["Be", 0.5837, 0.0232, 0.3712], ["Be", 0.4569, 0.1383, 0.1942], ["O", 0.617, 0.9222, 0.2866], ["O", 0.4979, 0.8406, 0.1211], ["Be", 0.6429, 0.6485, 0.4226], ["O", 0.8114, 0.3434, 0.5995], ["Si", 0.1894, 0.5503, 0.26], ["O", 0.4932, 0.1124, 0.3237]]}, "run_times": ["r²SCAN and HSE06 on the channel's crystal in our DFT code (4 atoms): 11 s on 16 vCPUs (Intel Xeon).", "melt, quench and vibrations of the glass with PET-MAD, 6 runs (132 atoms): 2,958 to 4,995 s each on 4 vCPUs (AMD EPYC).", "r²SCAN relaxation of the glass in our DFT code, 6 runs (132 atoms): 100 to 735 s each on 16 vCPUs (AMD EPYC, Intel Xeon).", "levels of the glass in our DFT code, once with HSE06 and twice with dielectric-dependent PBE0, 6 runs (132 atoms): 166 to 368 s each on 16 vCPUs (AMD EPYC, Intel Xeon).", "melt and quench of the insulator on the channel with PET-MAD, 10 runs (314 atoms): 649 to 1,782 s each on 16 vCPUs (AMD EPYC, Intel Xeon).", "r²SCAN relaxation of the stack in our DFT code, 10 runs (404 atoms): 347 to 1,100 s each on 16 vCPUs (AMD EPYC, Intel Xeon)."]}